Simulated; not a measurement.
{"formula": "CrMn", "space_group": "Pm-3m", "property": "magnetic ground state among collinear orders", "method": {"name": "r²SCAN", "program": "dft", "known_error": "On metals of V to Ni other than oxides and halides in our tests, it told rightly whether a magnet has a net moment or is an antiferromagnet in 82 of 96, made strong magnets' net moments 14% too large on average, and gave moments to 13 of 22 that have no magnetic order. Its competing phases and elements may have used any of our builds. Put on one zero, their energies agreed within 0.13 meV per atom in nine of ten, but about one magnetic run in fifty ended in another state."}, "notes": ["The moments are spins alone, and a site's is that within a sphere whose radius is about 0.4 of its atom's shortest bond.", "Moments that are too large can reverse the polarisation's sign, as they do in iron.", "r²SCAN puts the magnetic metals Cr, Fe and Co too low in energy beside many of their compounds, so one that has been made can seem unstable, most of all where that element is among its competing phases.", "In our tests r²SCAN made most magnetic metals' net moments too large, a few by over half. A weak moment can be several times too large, and even a large one may not be real.", "r²SCAN's large moments on Cr or Mn made several metals' volumes over 5% too large in our tests."], "caution": "Some of these results are doubtful; see the notes after them.", "values": {"magnetic_order": "ferrimagnetic", "kind_of_order_is_decided_in_this_method": true, "net_moment_μB_per_formula_unit": 0.72, "magnetisation_T": 0.3, "site_moments_μB": {"Cr": -2.89, "Mn": 3.72}, "spin_polarisation_at_fermi_level_percent": -2, "list_of_orders": [{"order": "the ground state's order (spins opposed in all of the Cr–Mn pairs at 2.64 Å, none of the Cr–Cr pairs at 3.04 Å and none of the Mn–Mn pairs at 3.04 Å)", "energy_meV_per_magnetic_atom": 0}, {"order": "spins opposed in half of the Cr–Mn pairs at 2.64 Å, all of the Cr–Cr pairs at 3.04 Å and none of the Mn–Mn pairs at 3.04 Å", "energy_meV_per_magnetic_atom": 242}, {"order": "spins opposed in half of the Cr–Mn pairs at 2.64 Å, all of the Cr–Cr pairs at 3.04 Å and all of the Mn–Mn pairs at 3.04 Å", "energy_meV_per_magnetic_atom": 279}]}, "structure": {"cell": {"a": 3.044}, "sites": [["Cr", "1a", 0, 0, 0], ["Mn", "1b", 0.5, 0.5, 0.5]], "relaxed_in": "r²SCAN", "starting_structure": "a calculated one from the Open Quantum Materials Database"}, "ground_state": {"method": "r²SCAN", "program": "dft", "energy_above_hull_meV_per_atom": 23}, "notes_on_the_results": {"notes": ["By their coarse meshes of k-points, the list's energies can be several meV off.", "The polarisation is averaged over about 0.1 eV, and is negative since it favours the minority spin.", "Spins are opposed in all of the Cr–Mn pairs at 2.64 Å and in none of the Cr–Cr pairs at 3.04 Å.", "This is the lowest state found from 14 collinear starts. The list's distances and energies, per Cr or Mn atom, are from rougher runs with fewer k-points, on the structure relaxed from parallel spins. Some spins of a parallel start turned over by themselves, so there is no relaxed parallel state to compare with. The list leaves out further states, from +310 up."]}}